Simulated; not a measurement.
{"formula": "CrRh2Pd", "space_group": "R-3m", "property": "magnetocrystalline anisotropy and orbital moments", "method": {"name": "r²SCAN with spin–orbit coupling, in the projected form, by second variation, summed by tetrahedra", "program": "dft", "known_error": "On 20 ferromagnetic metals in our tests, given their measured structures and orders, it had the measured easy direction for 16 and the anisotropy constant within a factor of two for 10, but another order can reverse its sign. r²SCAN has no unique form for spins that can tilt. On 60 random magnets with small cells, in the DFT code but with smearing, older PAW data and coarser k-meshes, the spin–orbit part in its multicollinear form, which we trust less, differed from the projected form's by a median of 21%, and had the other sign for 6. In the projected form, second variation came within 10% of self-consistent runs for 56 of the 58 of those that had both."}, "notes": ["The anisotropy is for 0 K, and includes the dipolar energy. We haven't tested the orbital moments against measurements.", "The remaining notes are on the crystal's structure and ground state.", "r²SCAN puts the magnetic metals Cr, Fe and Co too low in energy beside many of their compounds, so one that has been made can seem unstable, most of all where that element is among its competing phases.", "A non-collinear magnetic order, of which none was calculated, may be lower.", "r²SCAN can give a metal moments that are too large, or that the real one lacks, and can choose the wrong order."], "caution": "The crystal's structure or ground state is in some doubt; see the notes after the results.", "structure": {"cell": {"a": 2.708, "c": 26.237}, "sites": [["Cr", "3a", 0, 0, 0], ["Rh", "6c", 0, 0, 0.2556], ["Pd", "3b", 0, 0, 0.5]], "relaxed_in": "r²SCAN", "starting_structure": "a calculated one from the Alexandria database"}, "values": {"anisotropy_constant_MJ_per_m3": 0.1, "anisotropy_energy_meV_per_magnetic_atom": 0.035, "easy_axis": "[0.50 1 0.03]", "hard_axis": "[0.50 1 −0.31]", "direction_is_clear_of_the_k_point_error": false, "orbital_moments_μB": {"spins along [0.50 1 0.03]": {"Cr": 0.018, "Rh": 0.012}, "spins along a": {"Cr": 0.021, "Rh": 0.014}}}, "ground_state": {"method": "r²SCAN", "program": "dft", "energy_above_hull_meV_per_atom": 80, "magnetic_order": "antiferromagnetic"}, "notes_on_the_results": {"notes": ["In the calculated order, spins are opposed in 2/3 of the Cr–Cr pairs at 2.71 Å. The real crystal's pattern can be another.", "Spin–orbit coupling is added to the collinear state by second variation. In r²SCAN the spin moments within atomic spheres are Cr ±2.48, Rh ±0.09 μB.", "The easiest direction comes out as [0.50 1 0.03]. Spins along a cost 0.0351 meV per magnetic atom more, and along [0.50 1 −0.31], the hardest, 0.3051. The barrier between the first two is K = 0.101 MJ/m³, to within about 0.052 from the k-points and how they are summed. K is too near its error, so which direction is easier isn't settled. The order has less symmetry than the crystal, and this is for the domain whose spins are reversed by the shortest step along [110] and kept by that along a.", "In meV per magnetic atom, the energy along a less that along [0.50 1 0.03] is made of +0.124 from spin–orbit coupling in second variation with smearing, −0.001 from removing the smearing and −0.088 from the dipolar fields between the atoms (without a sample's shape). Half the change in each element's spin–orbit energy is Cr −0.006, Rh +0.052, Pd +0.071. That splits what two elements cause together equally between them, and would add up to the first part if second order were exact.", "Orbital moments are means over a site's atoms, projected on orthogonalised (Löwdin) atomic orbitals, in second variation, and positive where parallel to the atom's spin.", "The dipolar part is summed over the spin density of the run without spin–orbit coupling. It leaves out each atom's field on itself, taking an atom to be all the points that lie nearest to it. With touching spheres as the atoms, it would be −0.090 meV per magnetic atom, in place of −0.088.", "In its projected form, r²SCAN sees the spin density only along the direction that is being tested, so a tilt of the spins away from that direction has no exchange field.", "The finest k-mesh has 3,240 points. The directions' energies are summed on it by tetrahedra, which have no smearing but converge more slowly with the k-mesh. The density, the spin and orbital moments and the elements' shares have a Gaussian smearing of 0.1 eV. The PAW data and the cutoff, of 528 eV, are the defaults of the DFT code.", "The remaining notes are on the crystal's structure and ground state.", "In its magnetic order, a distortion strains the crystal by up to 1.1% and shifts atoms by up to 0.02 Å, which is averaged out in the structure that is given."]}, "run_times": {"this_property": ["r²SCAN single point (8 atoms, 405 k-points, spin-polarised): 46 s on 8 vCPUs (Intel Xeon).", "NumPy and SciPy, dipolar sum over the spin density: 4 s on 8 vCPUs (Intel Xeon).", "r²SCAN single point with force-theorem magnetic anisotropy, continued from the converged state (8 atoms, 405 k-points, 3,240-point k-mesh for the non-self-consistent bands, spin-polarised): 7.8 min on 8 vCPUs (Intel Xeon).", "Together these used 69 vCPU-minutes."]}}